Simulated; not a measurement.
{"formula": "Ni2MnAl", "space_group": "Fm-3m", "property": "vacancy", "of": {"defect": "Al vacancy", "ends_as": "Ni on Al's site beside a vacancy of Ni", "charge": 0}, "method": {"name": "r²SCAN supercell, relaxed in a fixed cell", "program": "dft", "known_error": "In 25 pure metals the vacancy's energy was 0.3 eV from the measured one on average and up to 1.1 eV off; no alloy or metallic compound was checked, and of magnetic compounds only two oxides, whose O vacancies were 0.3 and 0.9 eV too high."}, "notes": ["Those differ slightly, which adds to the error of any difference between the runs, and can by itself fail a check.", "It is in a ferromagnetic supercell of 64 atoms that repeats every 10.0 Å.", "In the compound the chemical potential of Al is at most its element's, and wherever it is lower, the vacancy costs less by as much.", "The remaining notes are on the crystal's structure and ground state.", "r²SCAN can give a metal moments that are too large, or that the real one lacks, and can choose the wrong order."], "values": {"formation_energy_with_its_atom_put_in_its_element_eV": 2.61, "the_same_with_no_atom_moved_eV": 3.17, "element_as": "fcc Al (space group Fm-3m)", "change_of_net_moment_muB": 1.1}, "structure": {"cell": {"a": 5.766}, "sites": [["Ni", "8c", 0.25, 0.25, 0.25], ["Mn", "4a", 0, 0, 0], ["Al", "4b", 0.5, 0.5, 0.5]], "relaxed_in": "r²SCAN", "starting_structure": "a calculated one from the Materials Project"}, "ground_state": {"method": "r²SCAN", "program": "dft", "energy_above_hull_meV_per_atom": 0, "magnetic_order": "ferromagnetic"}, "notes_on_the_results": {"notes": ["Relaxing moves the nearest atoms: 8 Ni by between 2.43 Å inwards and 0.06 Å outwards; 6 Mn by 0.04 to 0.16 Å inwards. One Ni atom moves into the empty site and leaves its own, so the defect is an antisite beside a vacancy of Ni. The distances that shorten by 0.4 Å or more, to under 3.6 Å, are 3 Ni–Ni from 4.08 to 2.51 Å, 1 Ni–Ni from 4.99 to 2.59 Å and 3 Mn–Ni from 4.78 to 2.89 Å.", "A learned potential (PET-OMat) gave DFT its first guess, and found no other low minimum by pushing the atoms around this vacancy. The potential also relaxed nearby atoms of other elements into the empty site. Only its lowest result was a further starting structure for DFT, with one Ni moved in from 2.5 Å away. That led to the lowest form. A form with the site still empty could persist behind a barrier, which wasn't calculated. Such a search can miss a still lower form. Also relaxed: the same site from its first guess, 0.52 eV higher (its largest move is Ni's 0.03 Å)."]}, "run_times": {"this_property": ["The learned potential PET-OMat, relaxations of a supercell with a vacancy (63 atoms, 1 defect position): 27 s on 16 vCPUs (Intel Xeon).", "r²SCAN relaxation in a fixed cell (63 atoms, 3×3×3 k-mesh, spin-polarised, 4 steps): 27 s on 16 vCPUs (AMD EPYC).", "r²SCAN single point, 2 runs (4 atoms, spin-polarised): 7 s (432 k-points) and 13 s (3,456 k-points) on 4 vCPUs (AMD EPYC).", "r²SCAN single point, 2 runs (63 atoms, spin-polarised): 21 s (3×3×3 k-mesh) and 1.9 min (6×6×6 k-mesh) on 16 vCPUs (AMD EPYC).", "r²SCAN relaxation in a fixed cell, 2 runs (3×3×3 k-mesh, spin-polarised, 4 steps): 1.8 min (64 atoms) and 2.4 min (63 atoms) on 16 vCPUs (Intel Xeon).", "r²SCAN single point (63 atoms, 3×3×3 k-mesh, spin-polarised): 2.1 h on 4 vCPUs (Intel Xeon).", "r²SCAN single point (63 atoms, 6×6×6 k-mesh, spin-polarised): 8.0 min on 16 vCPUs (Intel Xeon).", "r²SCAN single point (63 atoms, 3×3×3 k-mesh, spin-polarised): 12 min on 4 vCPUs (Intel Xeon).", "Together these used 13 vCPU-hours.", "Its runs, timed or not, include those on the perfect crystal, but not any shared ones behind its element's energy.", "Besides those, the learned potential PET-OMat, relaxations with an atom of another element moved into the empty site: 6 min on 16 vCPUs (AMD EPYC), for 64 vacancies at once."]}}